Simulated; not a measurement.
{"formula": "Pr2NiO4", "space_group": "P4_2/ncm", "property": "Bader charges", "method": {"name": "r²SCAN+U (U = 2.4 eV on Ni), with Bader's analysis of the density", "program": "our DFT code", "known_error": "In our tests on ten compounds of lanthanides with 4f in the core, our DFT code's charge on the lanthanide was 0.03 to 0.08 e higher than VASP's, and no other element's differed by more."}, "notes": ["A Bader charge is not an oxidation state: in a salt it's usually smaller, and in an alloy it also counts how the atoms share the space.", "Our own script averages the atoms' charges, and gives any maximum of the density on a bond between two like atoms of a non-metal or metalloid to those atoms.", "The remaining notes are on the crystal's structure and ground state.", "Pr is calculated as trivalent, with its 4f electrons held in the core, so their moment and levels are left out. Its PAW file is pslibrary's, regenerated with an added f projector that was set by agreement with VASP.", "Pr's filled 4f level can really lie above the anions' bands, and narrow the gap greatly.", "In our tests on oxides of divalent Mn or Ni, the gap in r²SCAN with a U was mostly too narrow, by up to 1.8 eV.", "r²SCAN+U can choose the wrong magnetic order, or give one to a crystal that really has none."], "structure": {"origin_choice": 2, "cell": {"a": 5.518, "c": 12.312}, "sites": [["Pr", "8i", 0.0125, 0.0125, 0.1361], ["Ni", "4c", 0, 0, 0.5], ["O", "4a", 0.75, 0.25, 0], ["O", "4e", 0.25, 0.25, 0.4781], ["O", "8i", 0.0426, 0.0426, 0.6776]], "relaxed_in": "r²SCAN+U (U = 2.4 eV on Ni)", "starting_structure": "a measured one from the Crystallography Open Database"}, "values": {"mean_charges_e": {"Pr": 2.16, "Ni": 1.26, "O": -1.4}, "mean_basin_volumes_Å3": {"Pr": 17.1, "Ni": 8.0, "O": 12.9}}, "ground_state": {"method": "r²SCAN+U", "program": "our DFT code", "energy_above_hull_meV_per_atom": 10, "magnetic_order_without_4f_moments": "antiferromagnetic"}, "run_times": {"this_property": ["Our DFT code, r²SCAN+U single point with Bader charges (28 atoms, 100 k-points, spin-polarised): 57 s on 16 vCPUs (AMD EPYC)."]}}